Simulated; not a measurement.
{"formula": "BaSr2In6O12", "space_group": "P-6", "property": "elastic stiffness", "method": {"name": "r²SCAN, from the stresses under strains of about 1% with the atoms relaxed, at 0 K", "program": "dft", "known_error": "In our tests of r²SCAN on semiconductors and insulators without moments, the bulk modulus was typically 6% from the measured one (167 crystals), and the shear modulus 4%, mostly too high (57)."}, "notes": ["The constants are the independent ones, in Voigt's notation, with x along a and y in the plane of a and b.", "The first three moduli are a polycrystal's, as Hill's means of Reuss's and Voigt's bounds, and they give the sound speeds and the Debye temperature. The hydrostatic bulk modulus is a single crystal's, in the limit of zero pressure. The minimum conductivity is Cahill's estimate of what vibrations alone would carry in the same solid fully disordered, at high temperature, and isn't the crystal's.", "An elastically stable crystal can still have unstable vibrations.", "The remaining notes are on the crystal's structure and ground state.", "The gap in r²SCAN is typically 20 to 30% too narrow, by our tests."], "values": {"bulk_modulus_GPa": 143, "shear_modulus_GPa": 64.6, "young_modulus_GPa": 168, "poisson_ratio": 0.3, "elastically_stable": true, "elastic_constants_GPa": {"C11": 214, "C12": 99.0, "C13": 96.1, "C33": 282, "C44": 64.2}, "density_g_per_cm3": 6.91, "hydrostatic_bulk_modulus_GPa": 142, "bulk_modulus_bounds_GPa": [142, 144], "shear_modulus_bounds_GPa": [64.0, 65.2], "universal_anisotropy_index": 0.11, "bulk_over_shear_modulus": 2.21, "young_moduli_along_x_y_z_GPa": [158, 158, 223], "linear_compressibilities_along_x_y_z_per_TPa": [2.66, 2.66, 1.73], "longitudinal_sound_speed_km_per_s": 5.75, "transverse_sound_speed_km_per_s": 3.06, "mean_sound_speed_km_per_s": 3.42, "debye_temperature_K": 426, "minimum_lattice_thermal_conductivity_W_per_m_K": 1.2}, "structure": {"cell": {"a": 9.996, "c": 3.313}, "sites": [["Ba", "1a", 0, 0, 0], ["Sr", "1c", "1/3", "2/3", 0], ["Sr", "1f", "2/3", "1/3", 0.5], ["In", "3j", 0.0016, 0.3506, 0], ["In", "3k", 0.3494, 0.3487, 0.5], ["O", "3j", 0.115, 0.8035, 0], ["O", "3j", 0.5223, 0.3969, 0], ["O", "3k", 0.1215, 0.52, 0.5], ["O", "3k", 0.2873, 0.104, 0.5]], "relaxed_in": "r²SCAN", "starting_structure": "a calculated one from the Alexandria database"}, "ground_state": {"method": "r²SCAN", "program": "dft", "energy_above_hull_meV_per_atom": 18, "magnetic_order": "none"}, "run_times": {"this_property": ["r²SCAN relaxation in a fixed cell for the elastic constants, 5 runs (21 atoms, 81 k-points): from 12 s (3 steps) to 40 s (4 steps) on 16 vCPUs, summing to 2.0 min."]}}